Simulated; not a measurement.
{"formula": "C11H13N5O6", "space_group": "P-1", "property": "spin–orbit splittings at the band edges", "method": {"name": "r²SCAN with spin–orbit coupling", "program": "dft", "known_error": "In our tests on 11 semiconductors with no atom heavier than tellurium, r²SCAN's split-off energies were typically 5% under the measured ones (in Carrier and Wei, arXiv:cond-mat/0403409), while its gaps are usually too narrow, and its spin splittings have had only one test against measurement (Sakano et al., arXiv:1205.3005)."}, "notes": ["The bands, and so the gap, were made self-consistent with spin–orbit coupling, with no atom moved.", "The crystal has an inversion, which with time reversal keeps every level twofold, so no band's spins are split.", "The remaining notes are on the crystal's structure and ground state.", "In a crystal of molecules, the gap in r²SCAN+rVV10 was typically 35 to 45% narrower than by G₀W₀ in our tests."], "caution": "The crystal's structure or ground state is in some doubt; see the notes after the results.", "structure": {"cell": {"a": 5.507, "b": 6.65, "c": 19.786, "alpha": 85.15, "beta": 97.4, "gamma": 113.87}, "sites": [["C", "2i", 0.0375, 0.3915, 0.182], ["C", "2i", 0.1263, 0.3752, 0.0698], ["C", "2i", 0.0329, 0.9809, 0.6904], ["C", "2i", 0.141, 0.9593, 0.3545], ["C", "2i", 0.124, 0.8282, 0.6703], ["C", "2i", 0.1339, 0.1964, 0.4372], ["C", "2i", 0.1328, 0.7727, 0.9465], ["C", "2i", 0.2278, 0.049, 0.4192], ["C", "2i", 0.223, 0.7584, 0.831], ["C", "2i", 0.3083, 0.8388, 0.8968], ["C", "2i", 0.409, 0.8402, 0.7757], ["H", "2i", 0.1074, 0.6342, 0.5938], ["H", "2i", 0.1226, 0.4647, 0.231], ["H", "2i", 0.1027, 0.0537, 0.7398], ["H", "2i", 0.2122, 0.8404, 0.3404], ["H", "2i", 0.2765, 0.4335, 0.0346], ["H", "2i", 0.1892, 0.2753, 0.4858], ["H", "2i", 0.1901, 0.8357, 0.9974], ["H", "2i", 0.3527, 0.6452, 0.6911], ["H", "2i", 0.4004, 0.5656, 0.1448], ["H", "2i", 0.3638, 0.002, 0.4545], ["H", "2i", 0.4189, 0.202, 0.2102], ["H", "2i", 0.4896, 1.0205, 0.7736], ["H", "2i", 0.4875, 0.0437, 0.0922], ["O", "2i", 0.0862, 0.8746, 0.1314], ["O", "2i", 0.2933, 0.2794, 0.826], ["O", "2i", 0.2761, 0.3005, 0.9341], ["O", "2i", 0.2435, 0.4548, 0.5777], ["O", "2i", 0.4982, 0.5345, 0.3281], ["O", "2i", 0.5071, 0.7289, 0.4119], ["N", "2i", 0.0373, 0.7468, 0.6072], ["N", "2i", 0.2016, 0.4532, 0.1326], ["N", "2i", 0.1582, 0.2344, 0.8769], ["N", "2i", 0.2892, 0.7536, 0.7098], ["N", "2i", 0.4142, 0.3963, 0.6125]], "relaxed_in": "r²SCAN+rVV10", "starting_structure": "a measured one from the Crystallography Open Database"}, "values": {"r²SCAN_gap_without_the_coupling_eV": 2.35, "r²SCAN_gap_with_the_coupling_eV": 2.35, "valence_top_at": "Γ", "conduction_bottom_at": "Γ", "valence_spin_splitting_meV": 0, "valence_spin_splitting_coefficient_α_eV_Å": 0, "conduction_spin_splitting_meV": 0, "conduction_spin_splitting_coefficient_α_eV_Å": 0}, "ground_state": {"method": "r²SCAN+rVV10", "program": "dft", "energy_above_hull_meV_per_atom": 411, "magnetic_order": "none"}, "notes_on_the_results": {"notes": ["Without the coupling, neither edge is a threefold level that lies clear of the other bands, so no split-off energy is given.", "The remaining notes are on the crystal's structure and ground state.", "The crystal's relaxation moved far from the starting structure.", "Its volume ends 6% smaller and its cell's b ends 7% shorter than in the measured structure from which it began. The calculation leaves out thermal and zero-point expansion."]}, "run_times": {"this_property": ["r²SCAN single point, 2 runs (70 atoms): 8 s (16 k-points) and 18 s (60 k-points) on 16 vCPUs (AMD EPYC).", "r²SCAN single point with band energies, 2 runs (70 atoms, 16 k-points): 11 s (bands at 15 k-points) and 25 s (bands at 79 k-points) on 16 vCPUs (AMD EPYC).", "r²SCAN+SOC single point with band energies (70 atoms, 16 k-points, with a search for the band edges over many further k-points): 19 s on 16 vCPUs (AMD EPYC).", "Together these used 22 vCPU-minutes."]}}